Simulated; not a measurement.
{"formula": "C12H4Cl4S4", "space_group": "P2_1/c", "property": "spin–orbit splittings at the band edges", "method": {"name": "r²SCAN with spin–orbit coupling", "program": "dft", "known_error": "In our tests on 11 semiconductors with no atom heavier than tellurium, r²SCAN's split-off energies were typically 5% under the measured ones (in Carrier and Wei, arXiv:cond-mat/0403409), while its gaps are usually too narrow, and its spin splittings have had only one test against measurement (Sakano et al., arXiv:1205.3005)."}, "notes": ["The bands, and so the gap, were made self-consistent with spin–orbit coupling, with no atom moved.", "The crystal has an inversion, which with time reversal keeps every level twofold, so no band's spins are split.", "The remaining notes are on the crystal's structure and ground state.", "In a crystal of molecules, the gap in r²SCAN+rVV10 was typically 35 to 45% narrower than by G₀W₀ in our tests."], "structure": {"cell": {"a": 4.12, "b": 13.883, "c": 12.149, "beta": 94.09}, "sites": [["C", "4e", 0.0389, 0.1357, 0.0868], ["C", "4e", 0.1474, 0.0643, 0.1642], ["C", "4e", 0.1453, 0.2309, 0.1039], ["C", "4e", 0.3498, 0.2437, 0.6952], ["C", "4e", 0.3524, 0.0919, 0.2558], ["C", "4e", 0.4508, 0.187, 0.2715], ["H", "4e", 0.3912, 0.7065, 0.157], ["H", "4e", 0.431, 0.17, 0.706], ["S", "4e", 0.0197, 0.5573, 0.6527], ["S", "4e", 0.258, 0.6109, 0.5216], ["Cl", "4e", 0.024, 0.1773, 0.5142], ["Cl", "4e", 0.4976, 0.0102, 0.3549]], "relaxed_in": "r²SCAN+rVV10", "starting_structure": "a measured one from the Crystallography Open Database"}, "values": {"r²SCAN_gap_without_the_coupling_eV": 2.32, "r²SCAN_gap_with_the_coupling_eV": 2.32, "valence_top_at": "Γ", "conduction_bottom_at": "Γ", "valence_spin_splitting_meV": 0, "valence_spin_splitting_coefficient_α_eV_Å": 0, "conduction_spin_splitting_meV": 0, "conduction_spin_splitting_coefficient_α_eV_Å": 0}, "ground_state": {"method": "r²SCAN+rVV10", "program": "dft", "energy_above_hull_meV_per_atom": 248, "magnetic_order": "none"}, "notes_on_the_results": {"notes": ["Without the coupling, neither edge is a threefold level that lies clear of the other bands, so no split-off energy is given."]}, "run_times": {"this_property": ["r²SCAN single point, 2 runs (48 atoms): 4 s (20 k-points) and 21 s (56 k-points) on 16 vCPUs.", "r²SCAN single point with band energies, 2 runs (48 atoms, 20 k-points): 18 s (bands at 7 k-points) and 20 s (bands at 80 k-points) on 16 vCPUs.", "r²SCAN+SOC single point with band energies (48 atoms, 20 k-points, with a search for the band edges over many further k-points): 62 s on 16 vCPUs (Intel Xeon).", "Together these used 33 vCPU-minutes."]}}